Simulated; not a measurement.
{"formula": "Na2AcPuO6", "space_group": "P2_1/c", "property": "magnetic ground state among collinear orders", "method": {"name": "r²SCAN+U (U = 1 eV on Pu)", "program": "dft", "known_error": "Our tests don't give its error for the magnetic order of a compound of Np or Pu, and it can choose the wrong order, or give one to a crystal that really has none."}, "notes": ["The moments are spins alone, and a site's is that within a sphere whose radius is about 0.4 of its atom's shortest bond.", "A label such as O1 counts that element's sites, in the structure's order.", "The values with spin–orbit coupling rest on a further run, with no atom moved and the spins started along c. All the others leave it out. A small change in an actinide's spin doesn't show that the coupling matters little.", "The moments on plutonium are the spins alone, without the orbital moment, which opposes the spin and is usually as large or larger. The real moments on plutonium, and their order, may be quite different, or they may vanish.", "With spin–orbit coupling a gap in r²SCAN+U is usually too narrow, so it needn't be nearer the real one than the gap without."], "caution": "Some of these results are doubtful; see the notes after them.", "values": {"magnetic_order": "antiferromagnetic", "kind_of_order_is_decided_in_this_method": true, "net_moment_μB_per_formula_unit": 0.0, "site_moments_μB": {"Pu": [1.26, -1.26], "O1": [0.07, -0.07], "O2": [0.08, -0.08], "O3": [0.08, -0.08]}, "with_spin_orbit": {"sizes_of_spin_moments_μB": {"Pu": 1.15}}, "without_it_on_the_same_k_points": {"sizes_of_spin_moments_μB": {"Pu": 1.26}}, "list_of_orders": [{"order": "the ground state's order (spins opposed in all of the Pu–Pu pairs at 5.80 Å, none at 5.94 Å, all at 5.96 Å and none at 6.10 Å)", "energy_meV_per_magnetic_atom": -1.2}, {"order": "spins opposed in all of the Pu–Pu pairs at 5.80 Å, all at 5.94 Å, none at 5.96 Å and none at 6.10 Å", "energy_meV_per_magnetic_atom": -1.1}, {"order": "spins opposed in none of the Pu–Pu pairs at 5.80 Å, half at 5.94 Å, half at 5.96 Å and all at 6.10 Å", "energy_meV_per_magnetic_atom": -0.9}, {"order": "spins opposed in all of the Pu–Pu pairs at 5.80 Å, half at 5.94 Å, half at 5.96 Å and none at 6.10 Å", "energy_meV_per_magnetic_atom": -0.8}, {"order": "parallel spins", "energy_meV_per_magnetic_atom": 0}]}, "structure": {"cell": {"a": 5.8, "b": 6.099, "c": 10.2, "beta": 124.34}, "sites": [["Na", "4e", 0.2308, 0.039, 0.7327], ["Ac", "2a", 0, 0, 0], ["Pu", "2d", 0.5, 0, 0.5], ["O", "4e", 0.166, 0.1584, 0.4584], ["O", "4e", 0.2661, 0.7257, 0.4172], ["O", "4e", 0.3948, 0.0797, 0.2805]], "relaxed_in": "r²SCAN+U (U = 1 eV on Pu)", "starting_structure": "a calculated one from the Alexandria database"}, "ground_state": {"method": "r²SCAN+U", "program": "dft", "energy_above_hull_meV_per_atom": 51}, "notes_on_the_results": {"notes": ["By their coarse meshes of k-points, the list's energies can be several meV off.", "Spins are opposed in all of the Pu–Pu pairs at 5.80 Å and in none at 5.94 Å. The spins form alternating (100) layers, 4.8 Å apart.", "This is the lowest state found from nine collinear starts. The list's distances and energies, per Pu, are from rougher runs with fewer k-points, on the structure relaxed from parallel spins. With the full k-points, and relaxed only where that promised a gain, this state lies 1.3 meV per Pu below parallel spins. Relaxing this order promised next to no gain, so its structure is the one to which the parallel start relaxed. The list leaves out further states, from −0.2 up.", "The electrons with a U may settle in several states, and this is the lowest that a search found in this cell.", "The ground state's band edges weren't searched for again with spin–orbit coupling, so its gap with that may be too wide."]}}